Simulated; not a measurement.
{"formula": "Na4MoO2N2", "space_group": "P-1", "property": "large polarons", "method": {"name": "r²SCAN, by Fröhlich's model and Feynman's solution of it, from the band masses, the Born charges and the vibrations at Γ", "program": "dft", "known_error": "In our tests on six simple semiconductors and halides, the electrons' coupling lay within 20% of the value that follows from measurements in five (listed by Devreese, arXiv:cond-mat/0004497) and was half of it in CuCl (whose measured phonon we took from memory), and holes, edges of d or f bands and compounds of Pb, Bi or Po weren't tested."}, "notes": ["Masses are in electron masses, at the polar phonons' energy from each band edge, and α is the Fröhlich coupling. The model leaves out short-range forces, which can trap a carrier whatever its α.", "Here k is in the reciprocal vectors of the cell that is given.", "The remaining notes are on the crystal's structure and ground state.", "The gap in r²SCAN is typically 20 to 30% too narrow, by our tests."], "caution": "Some of these results are doubtful; see the notes after them.", "structure": {"cell": {"a": 5.844, "b": 5.868, "c": 8.808, "alpha": 82.9, "beta": 71.77, "gamma": 68.94}, "sites": [["Na", "2i", 0.0205, 0.2612, 0.4422], ["Na", "2i", 0.1102, 0.7226, 0.1832], ["Na", "2i", 0.2591, 0.2384, 0.0165], ["Na", "2i", 0.445, 0.2418, 0.5988], ["Mo", "2i", 0.3413, 0.7199, 0.7626], ["O", "2i", 0.1407, 0.5162, 0.8141], ["O", "2i", 0.3477, 0.8434, 0.9468], ["N", "2i", 0.2054, 0.9622, 0.6376], ["N", "2i", 0.3446, 0.4559, 0.3535]], "relaxed_in": "r²SCAN", "starting_structure": "a calculated one from the Materials Project"}, "values": {"electron_frohlich_coupling": 2.83, "electron_polaron_binding_meV": 148, "electron_polaron_mass_m_e": 1.6, "hole_frohlich_coupling": 9.01, "hole_polaron_binding_meV": null, "hole_polaron_mass_m_e": null, "mean_longitudinal_polar_phonon_meV": 50}, "ground_state": {"method": "r²SCAN", "program": "dft", "energy_above_hull_meV_per_atom": 0, "magnetic_order": "none"}, "notes_on_the_results": {"notes": ["ε∞ is 3.16 and ε₀ is 6.81, and 1/ε∞ − 1/ε₀, as a mean over directions, is 0.170. The longitudinal polar modes that screen most lie between 25 and 109 meV. One mean stands for them only roughly.", "Electrons, at Γ: the conductivity mass is 0.87, and α uses ⟨√m⟩² = 0.93. Summed over the polar modes, α is 2.83, and with a mean phonon of 50 meV the length √(ħ/2mω) is 9.0 Å. The polaron is bound by 148 meV, and its mass is 1.6. By direction and band, the masses run from about 0.59 to 2.0 or more, so one mass stands for them only roughly.", "Holes, at the zone-boundary point k = (0.5, 0.5, 0.5): the conductivity mass is 6.4, and α uses ⟨√m⟩² = 9.3. Summed over the polar modes, α is 9.01, and with a mean phonon of 51 meV the length √(ħ/2mω) is 2.8 Å. The polaron is bound by 582 meV, and its mass is 2200. With the band's anisotropy, the coupling is taken to add to the polaron's mass as α = 12.57 would in a round band. By direction and band, the masses run from about 2.8 to 54 or more, so one mass stands for them only roughly. The polaron's binding and mass count as no value, since so strongly coupled a carrier may well trap itself and hop, which a large polaron's model doesn't describe."]}, "run_times": {"this_property": ["r²SCAN DFPT Γ-point phonons, permittivity and Born charges with their ground state (18 atoms, 60 k-points, further k-points of its own for the field's response): 1.9 min on 16 vCPUs (Intel Xeon).", "r²SCAN single point with band energies, 2 runs (18 atoms, 32 k-points, bands at 189 k-points): 13 to 28 s each on 16 vCPUs (Intel Xeon).", "Together these used 42 vCPU-minutes."]}}